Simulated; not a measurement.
{"title": "Electromigration barriers: the Zr adatom on Al3Zr(110)", "crystal": {"formula": "Al3Zr", "structure": "L12", "space group": "Pm-3m (221)", "r²SCAN conventional cell's edges in Å, and its angles": [4.086, 4.086, 4.086, 90.0, 90.0, 90.0]}, "face": "An ideal cut, bare and relaxed, with no search for a reconstruction or segregation. It has Al outermost. Of this plane's 2 ideal cuts it's the lowest in r²SCAN, at the exact composition. Those cuts are all between whole layers. A face with only part of its top layer wasn't among them, and can be lower.", "method": "Plane-wave PAW DFT, in a periodic slab of 84 atoms, 8.7 Å thick, with its lowest layers held, about 15 Å of vacuum and a dipole correction, at the perfect crystal's lattice at 0 K, with no spin–orbit coupling or zero-point energy. The learned potential PET-MAD proposed the starting structures, and gives none of the values. Structures and vibrations are r²SCAN's, without spin, with 0.25 eV of Gaussian smearing and k-points about 0.26 Å⁻¹ apart. Energies are single points on an interpolated mesh that is twice as fine, extrapolated from 0.15 eV of smearing to none, each with a search for lower electronic and magnetic states at 0.27 Å⁻¹. PBEsol and RPBE take those structures, scaled to their own volumes of the crystal. The smooth cutoff's middle is 360 eV in r²SCAN and 360 eV in the others. The vibrations of form 2 and the saddle of hop 2 were run separately, in 7 minutes on an H100, and aren't among its listed runs.", "lab_check": "This method missed its lab check. The main method differed from 11 measured barriers of a metal's own adatom, on faces of Al, Cu, Ir, Rh and W, by 22% on average (9 too high), and gave no value for 1 more. Our limit for passing is 20%. Vacancies, formation energies and compounds' faces are unchecked.", "our_tests": "In r²SCAN, on pure metals, larger slabs moved 47 defects' easiest barriers on average by 5% of their mean size (0.29 eV at most, and 8 by over 10%), their formation energies by 10% (0.22 eV, and 22), and 39 activation energies by 4% (0.28 eV, and 7). Denser k-points moved barriers and activation energies by under 1% on average, and δD's prefactor by up to twofold. Compounds' faces weren't tested so. A search can miss a lower form or route. ", "about": "As this defect travels it carries 1 Zr atom with it. A migration barrier is the highest saddle of the lowest route found on which the defect advances without end, over the lowest form that has the same atoms, which needn't lie on that route. How much it carries depends on its number too, so the activation energy adds its formation energy, with atoms taken from or given to the bulk. That is an effective energy at 300 °C, with the chemical potentials that the bulk's single defects set at the exact composition. δD is its number per area in equilibrium, with its vibrations' entropy, times its diffusion coefficient and an atom's volume, on a terrace with no steps or thermal expansion. Neither δD nor the activation energy is given where it forms for under 0.15 eV in this slab, since a face with so cheap a defect wouldn't stay as it was cut. Rates are from classical harmonic transition-state theory, with the forms in equilibrium with each other, and are poor for barriers under about 0.15 eV. All methods use r²SCAN's vibrations of all the free atoms, in which any mode under 0.9 THz counts as that, but for a saddle's unstable one. Diffusion is that of a walk on the listed hops. A hop with no prefactor of its own takes that of r²SCAN's limiting one, and a form with no vibrations of its own takes the entropy of r²SCAN's lowest. The walk's count of parallel paths can be threefold off. The temperatures stand for a working chip, an accelerated test and the hottest step in making its wiring, at zero pressure. The current's force isn't calculated here. Lengths are in Å, volumes in Å³, charges in e and moments in μB. Bader charges are rough, and are left out where the program found their basins unstable.", "search": {"about": "The potential tried the extra atom's hops, alone and in exchange with a neighbour. The defect could have at most two further misplaced atoms or empty sites, within about 5 Å, and no deeper than 1.6 Å. That width left out its displaced neighbours. A second search, from another seed, went on from the first. It sought no saddle over 7 eV. r²SCAN screened the likely hops by single points, and refined the lowest routes by climbing-image elastic bands.", "on the potential": {"forms": 7, "elastic bands": 62}, "in r²SCAN": {"single points": 19, "relaxations": 5, "elastic bands": 5}}, "supercell": [[12.259, 0.0, 0.0], [0.0, 11.5579, 0.0], [0.0, 0.0, 24.0]], "top layers of the clean face, in r²SCAN": {"Al": {"mean Bader charge": -0.16}}, "forms, with energies over each method's lowest": [{"form": 1, "energy, eV": {"r²SCAN": 0.0, "PBEsol": 0.0, "RPBE": 0.0}, "in r²SCAN": {"parts": [{"part": "Zr adatom", "height over the top": 1.26, "straight beneath": "Al, 2.7 down", "neighbours": {"Al": "1 at 2.70, 4 at 2.79"}, "Bader charge": 0.62}], "structure": {"elements, in order": "Al30Zr6Al36Zr13", "positions": [[2.0432, 1.4447, 6.5], [2.0432, 4.3342, 6.5], [0.0, 2.8895, 7.9447], [2.0432, 4.3342, 9.3895], [2.0432, 1.4447, 9.3895], [2.0432, 7.2237, 6.5], [2.0432, 10.1132, 6.5], [0.0, 8.6684, 7.9447], [2.0432, 10.1132, 9.3895], [2.0432, 7.2237, 9.3895], [6.1295, 1.4447, 6.5], [6.1295, 4.3342, 6.5], [4.0863, 2.8895, 7.9447], [6.1295, 4.3342, 9.3895], [6.1295, 1.4447, 9.3895], [6.1295, 7.2237, 6.5], [6.1295, 10.1132, 6.5], [4.0863, 8.6684, 7.9447], [6.1295, 10.1132, 9.3895], [6.1295, 7.2237, 9.3895], [10.2158, 1.4447, 6.5], [10.2158, 4.3342, 6.5], [8.1727, 2.8895, 7.9447], [10.2158, 4.3342, 9.3895], [10.2158, 1.4447, 9.3895], [10.2158, 7.2237, 6.5], [10.2158, 10.1132, 6.5], [8.1727, 8.6684, 7.9447], [10.2158, 10.1132, 9.3895], [10.2158, 7.2237, 9.3895], [0.0, 0.0, 7.9447], [0.0, 5.7789, 7.9447], [4.0863, 0.0, 7.9447], [4.0863, 5.7789, 7.9447], [8.1727, 0.0, 7.9447], [8.1727, 5.7789, 7.9447], [0.0, -0.0118, 10.8375], [2.0509, 1.4473, 12.3255], [2.0509, 4.3317, 12.3255], [-0.0001, 2.8894, 13.7273], [2.0699, 4.3348, 15.2516], [2.0697, 1.4443, 15.2516], [0.0, 5.7908, 10.8376], [2.0365, 7.2427, 12.3331], [2.0365, 10.0941, 12.333], [0.0, 8.6683, 13.9765], [2.0761, 10.0503, 15.1531], [2.0761, 7.2865, 15.1531], [4.091, 0.0003, 10.8362], [6.1295, 1.4721, 12.339], [6.1295, 4.3068, 12.3391], [4.084, 2.8894, 13.9303], [6.1293, 4.2752, 15.1627], [6.1295, 1.5037, 15.1626], [4.0909, 5.7787, 10.8363], [6.1295, 7.2466, 12.3273], [6.1295, 10.0903, 12.3274], [4.0972, 8.6684, 13.9257], [6.1294, 10.0671, 15.1512], [6.1295, 7.2699, 15.1512], [8.168, 0.0003, 10.8363], [10.2081, 1.4473, 12.3255], [10.2081, 4.3317, 12.3256], [8.175, 2.8895, 13.9304], [10.1889, 4.335, 15.2519], [10.1892, 1.4443, 15.2518], [8.168, 5.7786, 10.8363], [10.2225, 7.2427, 12.3331], [10.2225, 10.0941, 12.3331], [8.1618, 8.6684, 13.9258], [10.1831, 10.0503, 15.1531], [10.1829, 7.2865, 15.1532], [0.0, 2.8895, 10.8898], [0.0001, 0.0018, 13.7117], [0.0, 8.6684, 10.8787], [0.0001, 5.777, 13.7119], [4.0877, 2.8895, 10.8796], [4.0797, 0.0011, 13.6906], [4.0853, 8.6684, 10.8731], [4.0798, 5.7779, 13.6906], [8.1713, 2.8894, 10.8797], [8.1792, 0.0011, 13.6907], [8.1736, 8.6684, 10.8731], [8.1792, 5.7778, 13.6907], [-0.0001, 2.8898, 16.4291]]}}}, {"form": 2, "energy, eV": {"r²SCAN": 0.1, "PBEsol": 0.09, "RPBE": 0.09}, "in r²SCAN": {"parts": [{"part": "Zr on Al's site", "site's depth under the top": 0.0}, {"part": "Al adatom", "height over the top": 1.2, "straight beneath": "no atom", "neighbours": {"Al": "1 at 2.56, 1 at 2.64, 1 at 2.68, 1 at 2.83", "Zr": "1 at 2.90"}}], "the parts' distances from each other, from an antisite's lattice site": [3.09], "its vibrations' entropy over form 1's, in k": 0.9, "its share of these defects at 300 °C": 0.58}}, {"form": 3, "energy, eV": {"r²SCAN": 0.46, "PBEsol": 0.39, "RPBE": 0.36}, "in r²SCAN": {"parts": [{"part": "Zr on Al's site", "site's depth under the top": 0.0}, {"part": "Al adatom", "height over the top": 1.41, "straight beneath": "Zr, 3.0 down", "neighbours": {"Al": "1 at 2.59, 1 at 2.76, 1 at 2.85", "Zr": "1 at 2.81, 1 at 3.02"}}], "the parts' distances from each other, from an antisite's lattice site": [3.23]}}, {"form": 4, "energy, eV": {"r²SCAN": 0.74, "PBEsol": 0.7, "RPBE": 0.66}, "in r²SCAN": {"parts": [{"part": "Zr adatom", "height over the top": 1.32, "straight beneath": "Zr, 2.9 down", "neighbours": {"Al": "4 at 2.84", "Zr": "1 at 2.86"}}]}}], "hops, with energies likewise": [{"hop": 1, "from form": 3, "to form": 2, "moves": ["Al goes 3.82 Å"], "saddle, eV": {"r²SCAN": 0.86, "PBEsol": 0.72, "RPBE": 0.72}}, {"hop": 2, "from form": 3, "to form": 3, "moves": ["Al goes 2.76 Å, from Al's site to off the sites", "Al goes 2.76 Å, from off the sites to Al's site"], "saddle, eV": {"r²SCAN": 1.14, "PBEsol": 0.95, "RPBE": 0.98}, "r²SCAN Vineyard prefactor from form 1, THz": 43.0}, {"hop": 3, "from form": 1, "to form": 2, "moves": ["Al goes 3.07 Å, from Al's site to off the sites", "Zr goes 2.84 Å, from off the sites to Al's site"], "saddle, eV": {"r²SCAN": 1.24, "PBEsol": 1.14, "RPBE": 1.11}, "r²SCAN Vineyard prefactor from form 1, THz": 94.0}, {"hop": 4, "from form": 1, "to form": 4, "moves": ["Zr goes 2.89 Å"], "saddle, eV": {"r²SCAN": 1.42, "PBEsol": 1.35, "RPBE": 1.35}, "r²SCAN Vineyard prefactor from form 1, THz": 41.0}], "directions": {"along [001]": {"the hops in one period of r²SCAN's route, each in some orientation and sense": [3, 1, 2, 1, 3], "limiting hop": {"r²SCAN": 3, "PBEsol": 3, "RPBE": 3}, "migration barrier, eV": {"r²SCAN": 1.24, "PBEsol": 1.14, "RPBE": 1.11, "spread": "0.13 eV, or 11% of their mean size"}, "activation energy, with its formation, eV": {"r²SCAN": 2.27, "PBEsol": 2.21, "RPBE": 1.95, "spread": "0.32 eV, or 15% of their mean size"}, "rates": {"r²SCAN unstable mode, i THz": 2.2, "r²SCAN Vineyard prefactor from form 1, in the fixed cell, THz": 94.0, "log10 of the passages over one such saddle each way, per second, over the number of defects in the lowest form": {"100 °C": {"r²SCAN": -2.8, "PBEsol": -1.4, "RPBE": -1.1, "spread": 1.7}, "300 °C": {"r²SCAN": 3.0, "PBEsol": 3.9, "RPBE": 4.2, "spread": 1.2}, "400 °C": {"r²SCAN": 4.7, "PBEsol": 5.4, "RPBE": 5.6, "spread": 0.9}}}, "log10 of the defect's own diffusion coefficient at 300 °C, in cm²/s": {"r²SCAN": -12.2, "PBEsol": -11.3, "RPBE": -11.0}, "log10 of δD, in cm³/s": {"100 °C": {"r²SCAN": -39.7, "PBEsol": -39.4, "RPBE": -35.7, "spread": 4.0}, "300 °C": {"r²SCAN": -29.0, "PBEsol": -28.9, "RPBE": -26.4, "spread": 2.6}, "400 °C": {"r²SCAN": -26.1, "PBEsol": -26.0, "RPBE": -23.9, "spread": 2.2}}, "limiting saddle, in r²SCAN": {"moving atoms": [{"element": "Al", "off the straight line": 0.82, "neighbours": {"Al": "1 at 2.74, 1 at 2.79, 1 at 3.03", "Zr": "1 at 2.85, 1 at 2.98"}, "Bader charge": -0.21}, {"element": "Zr", "off the straight line": 0.25, "neighbours": {"Al": "1 at 2.65, 1 at 2.79, 1 at 2.85, 1 at 2.88, 1 at 3.27", "Zr": "1 at 3.27"}, "Bader charge": 0.69, "moment": 0.53}], "structure": {"elements, in order": "Al30Zr6Al36Zr13", "positions": [[2.0432, 1.4447, 6.5], [2.0432, 4.3342, 6.5], [0.0, 2.8895, 7.9447], [2.0432, 4.3342, 9.3895], [2.0432, 1.4447, 9.3895], [2.0432, 7.2237, 6.5], [2.0432, 10.1132, 6.5], [0.0, 8.6684, 7.9447], [2.0432, 10.1132, 9.3895], [2.0432, 7.2237, 9.3895], [6.1295, 1.4447, 6.5], [6.1295, 4.3342, 6.5], [4.0863, 2.8895, 7.9447], [6.1295, 4.3342, 9.3895], [6.1295, 1.4447, 9.3895], [6.1295, 7.2237, 6.5], [6.1295, 10.1132, 6.5], [4.0863, 8.6684, 7.9447], [6.1295, 10.1132, 9.3895], [6.1295, 7.2237, 9.3895], [10.2158, 1.4447, 6.5], [10.2158, 4.3342, 6.5], [8.1727, 2.8895, 7.9447], [10.2158, 4.3342, 9.3895], [10.2158, 1.4447, 9.3895], [10.2158, 7.2237, 6.5], [10.2158, 10.1132, 6.5], [8.1727, 8.6684, 7.9447], [10.2158, 10.1132, 9.3895], [10.2158, 7.2237, 9.3895], [0.0, 0.0, 7.9447], [0.0, 5.7789, 7.9447], [4.0863, 0.0, 7.9447], [4.0863, 5.7789, 7.9447], [8.1727, 0.0, 7.9447], [8.1727, 5.7789, 7.9447], [0.0026, -0.013, 10.8442], [2.0392, 1.4645, 12.3357], [2.0707, 4.3397, 12.3169], [0.0097, 2.8912, 13.6071], [2.0601, 4.3793, 15.2595], [1.8953, 1.6134, 15.2462], [0.0099, 5.7908, 10.8387], [2.0442, 7.2513, 12.3425], [2.0239, 10.1024, 12.3601], [0.0015, 8.6752, 13.9832], [2.0545, 10.0749, 15.1711], [2.0888, 7.3015, 15.1591], [4.0794, 0.0024, 10.8471], [6.1154, 1.4589, 12.3351], [6.1275, 4.3014, 12.363], [4.078, 2.899, 14.0122], [6.215, 4.2524, 15.2672], [6.1748, 1.492, 15.1641], [4.0912, 5.7849, 10.8483], [6.1331, 7.2405, 12.3291], [6.1108, 10.0896, 12.3309], [4.0848, 8.6906, 13.9221], [6.1302, 10.0821, 15.1456], [6.1084, 7.2987, 15.1526], [8.1658, -0.0106, 10.8192], [10.2059, 1.4351, 12.2891], [10.2245, 4.3253, 12.3284], [8.1686, 2.8513, 13.7586], [8.8825, 4.1195, 16.0767], [10.0708, 1.4593, 15.2398], [8.17, 5.7838, 10.8363], [10.2254, 7.2171, 12.3662], [10.2285, 10.0846, 12.3344], [8.1747, 8.647, 13.9595], [10.1736, 10.0362, 15.1543], [10.2351, 7.2182, 15.1993], [0.0041, 2.8932, 10.8376], [-0.0311, 0.0299, 13.7416], [-0.0023, 8.6645, 10.8871], [0.0326, 5.7551, 13.7328], [4.0896, 2.8915, 10.8994], [4.0604, 0.0246, 13.7231], [4.0792, 8.6731, 10.8746], [4.1153, 5.7894, 13.7312], [8.1727, 2.8919, 10.8679], [8.1718, -0.0265, 13.6489], [8.1758, 8.666, 10.8865], [8.167, 5.7593, 13.6961], [-0.5804, 3.5719, 16.0949]]}}}, "across [001]": {"the hops in one period of r²SCAN's route, each in some orientation and sense": [4, 4], "limiting hop": {"r²SCAN": 4, "PBEsol": 4, "RPBE": 4}, "migration barrier, eV": {"r²SCAN": 1.42, "PBEsol": 1.35, "RPBE": 1.35, "spread": "0.07 eV, or 5% of their mean size"}, "activation energy, with its formation, eV": {"r²SCAN": 2.45, "PBEsol": 2.42, "RPBE": 2.19, "spread": "0.26 eV, or 11% of their mean size"}, "rates": {"r²SCAN unstable mode, i THz": 1.8, "r²SCAN Vineyard prefactor from form 1, in the fixed cell, THz": 41.0, "log10 of the passages over one such saddle each way, per second, over the number of defects in the lowest form": {"100 °C": {"r²SCAN": -5.5, "PBEsol": -4.6, "RPBE": -4.6, "spread": 0.9}, "300 °C": {"r²SCAN": 1.1, "PBEsol": 1.8, "RPBE": 1.8, "spread": 0.7}, "400 °C": {"r²SCAN": 3.0, "PBEsol": 3.5, "RPBE": 3.5, "spread": 0.5}}}, "log10 of the defect's own diffusion coefficient at 300 °C, in cm²/s": {"r²SCAN": -14.0, "PBEsol": -13.4, "RPBE": -13.4}, "log10 of δD, in cm³/s": {"100 °C": {"r²SCAN": -42.4, "PBEsol": -42.5, "RPBE": -39.2, "spread": 3.3}, "300 °C": {"r²SCAN": -30.8, "PBEsol": -31.1, "RPBE": -28.8, "spread": 2.3}, "400 °C": {"r²SCAN": -27.6, "PBEsol": -27.9, "RPBE": -26.0, "spread": 1.9}}, "limiting saddle, in r²SCAN": {"moving atoms": [{"element": "Zr", "off the straight line": 0.04, "neighbours": {"Al": "2 at 2.64, 1 at 2.98", "Zr": "1 at 2.94"}, "Bader charge": 0.29, "moment": 0.95}], "structure": {"elements, in order": "Al30Zr6Al36Zr13", "positions": [[2.0432, 1.4447, 6.5], [2.0432, 4.3342, 6.5], [0.0, 2.8895, 7.9447], [2.0432, 4.3342, 9.3895], [2.0432, 1.4447, 9.3895], [2.0432, 7.2237, 6.5], [2.0432, 10.1132, 6.5], [0.0, 8.6684, 7.9447], [2.0432, 10.1132, 9.3895], [2.0432, 7.2237, 9.3895], [6.1295, 1.4447, 6.5], [6.1295, 4.3342, 6.5], [4.0863, 2.8895, 7.9447], [6.1295, 4.3342, 9.3895], [6.1295, 1.4447, 9.3895], [6.1295, 7.2237, 6.5], [6.1295, 10.1132, 6.5], [4.0863, 8.6684, 7.9447], [6.1295, 10.1132, 9.3895], [6.1295, 7.2237, 9.3895], [10.2158, 1.4447, 6.5], [10.2158, 4.3342, 6.5], [8.1727, 2.8895, 7.9447], [10.2158, 4.3342, 9.3895], [10.2158, 1.4447, 9.3895], [10.2158, 7.2237, 6.5], [10.2158, 10.1132, 6.5], [8.1727, 8.6684, 7.9447], [10.2158, 10.1132, 9.3895], [10.2158, 7.2237, 9.3895], [0.0, 0.0, 7.9447], [0.0, 5.7789, 7.9447], [4.0863, 0.0, 7.9447], [4.0863, 5.7789, 7.9447], [8.1727, 0.0, 7.9447], [8.1727, 5.7789, 7.9447], [0.0, -0.0069, 10.8466], [2.0674, 1.4592, 12.3143], [2.0391, 4.3045, 12.3576], [0.0001, 2.8885, 13.9272], [2.0353, 4.253, 15.1905], [2.3291, 1.4768, 15.1935], [0.0, 5.7727, 10.8466], [2.0322, 7.2452, 12.3377], [2.0446, 10.0848, 12.3634], [0.0, 8.6952, 13.9126], [2.0138, 10.1417, 15.2503], [2.0311, 7.334, 15.1676], [4.0907, -0.0009, 10.8168], [6.1295, 1.4821, 12.3068], [6.1295, 4.3443, 12.3304], [4.1235, 2.9257, 13.8618], [6.1295, 4.2981, 15.1604], [6.1295, 1.5264, 15.1525], [4.0858, 5.7866, 10.8396], [6.1295, 7.2515, 12.3426], [6.1295, 10.0792, 12.3071], [4.0698, 8.6836, 13.9633], [6.1295, 10.0509, 15.1343], [6.1295, 7.2696, 15.1561], [8.1683, -0.0009, 10.8168], [10.1916, 1.4592, 12.3143], [10.2198, 4.3045, 12.3576], [8.1355, 2.9257, 13.8618], [10.2238, 4.2529, 15.1904], [9.93, 1.4768, 15.1933], [8.1733, 5.7865, 10.8396], [10.2267, 7.2452, 12.3377], [10.2144, 10.0848, 12.3635], [8.1892, 8.6836, 13.9632], [10.2451, 10.1418, 15.2503], [10.2279, 7.334, 15.1676], [0.0, 2.8742, 10.9056], [0.0, 0.0602, 13.737], [0.0, 8.6676, 10.8769], [0.0, 5.788, 13.7151], [4.0853, 2.8996, 10.8718], [4.1254, -0.0061, 13.6472], [4.0815, 8.6656, 10.8811], [4.0658, 5.7989, 13.6951], [8.1737, 2.8996, 10.8718], [8.1335, -0.0061, 13.6472], [8.1775, 8.6656, 10.8811], [8.1932, 5.7989, 13.6951], [0.0, 1.2603, 16.4259]]}}}}, "for reference, copper's adatom on (111), calculated alike": {"migration barrier, eV": {"r²SCAN": 0.05, "PBEsol": 0.05, "RPBE": 0.05}, "activation energy, with its formation, eV": {"r²SCAN": 0.94, "PBEsol": 0.99, "RPBE": 0.75}}, "doubts": ["Some of these results are doubtful; see the notes after them."], "notes_on_the_results": {"doubts": ["The search found other magnetic states, lower by up to 0.07 eV in r²SCAN. Their energies are used, but their structures weren't relaxed again. r²SCAN tends to overstate metals' magnetism."]}, "run_times": ["r²SCAN relaxation of the crystal, and its stresses in each functional, in the DFT code (4 atoms): 23 s on 16 vCPUs (AMD EPYC).", "r²SCAN relaxation of the clean face in the DFT code (14 atoms): 7 s on 16 vCPUs (AMD EPYC).", "r²SCAN relaxation, 6 runs (84 to 85 atoms): 8 to 20 s each on one H100.", "r²SCAN single point, with a search for lower electronic states, in the DFT code, 9 runs (84 to 85 atoms): 17 to 34 s each on one H100.", "PBEsol single point, with a search for lower electronic states, in the DFT code, 9 runs (84 to 85 atoms): 13 to 21 s each on one H100.", "RPBE single point, with a search for lower electronic states, in the DFT code, 9 runs (84 to 85 atoms): 14 to 24 s each on one H100.", "r²SCAN vibrations in the DFT code (84 atoms): 24 s on one H100.", "search for forms and paths on a learned potential, 2 runs (85 atoms): 775 to 925 s each on 16 vCPUs (AMD EPYC).", "r²SCAN single points on proposed structures in the DFT code, 5 runs (85 atoms): 7 to 27 s each on one H100.", "r²SCAN climbing-image elastic band in the DFT code, 5 runs (85 atoms): 22 to 29 s each on one H100.", "r²SCAN vibrations, for some of the atoms, in the DFT code, 9 runs (85 atoms): 42 to 78 s each on one H100."]}